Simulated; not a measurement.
{"formula": "Ag3As2Se4", "space_group": "C2/c", "property": "relaxed structure and formation energy", "method": {"name": "r²SCAN", "program": "dft", "known_error": "On compounds other than oxides and halides in our tests, it missed measured formation enthalpies by 0.06 eV per atom and volumes by 1.6% on average. Its competing phases and elements may have used any of our builds. Put on one zero, their energies agreed within 0.13 meV per atom in nine of ten, but about one magnetic run in fifty ended in another state."}, "notes": ["The hull is built from a list of measured and predicted phases of these elements, in the same method. Most of those were relaxed by a learned potential and then loosely by DFT, which in a few left the potential's cell as it was.", "In our tests the cohesive energies of 22 transition metals missed by 0.4 eV per atom on average, and a compound carries its elements' errors in proportion.", "The states at the Fermi level are averaged over about 0.1 eV.", "A label such as Ag1 counts that element's sites, in the structure's order.", "The formation energy is relative to fcc Ag, black As (not its usual form) and trigonal Se.", "Our list of phases has no other structure of this formula, so none was compared."], "values": {"formation_energy_eV_per_atom": -0.047, "energy_above_hull_meV_per_atom": 99, "cohesive_energy_eV_per_atom": 2.77, "band_gap_eV": 0.0, "states_at_fermi_level_per_eV_per_atom": 0.28, "unenhanced_sommerfeld_coefficient_mJ_per_K2_per_mol_of_atoms": 0.65, "density_g_per_cm3": 6.29, "volume_Å3_per_atom": 23.16, "magnetic_order": "none", "dimensions_of_bonding": 3, "is_polar": false, "nearest_neighbours_Å": {"As–Se": 2.38, "Ag–Se": 2.6}, "neighbours": {"Ag1": "4 Se (2 at 2.80 and 2 at 3.16 Å), 2 Ag at 2.95 Å and 2 As at 3.00 Å", "Ag2": "6 Se at 2.60 to 3.18 Å and 1 As at 3.32 Å [2 more As at 3.72 to 3.77 Å]", "As": "2 Se at 2.38 and 2.41 Å, 1 As at 2.57 Å and 2 Ag at 3.00 and 3.32 Å", "Se1": "1 As at 2.38 Å and 4 Ag at 2.60 to 2.95 Å", "Se2": "1 As at 2.41 Å and 4 Ag (2 at 2.61 to 2.80 and 2 at 3.16 to 3.18 Å)"}, "lowest_mixture_of_other_formulas": [{"formula": "Ag3AsSe3", "space_group": "Pnma", "share_of_atoms": 0.518, "formation_energy_eV_per_atom": -0.153}, {"formula": "AgAsSe2", "space_group": "R-3", "share_of_atoms": 0.444, "formation_energy_eV_per_atom": -0.152, "structure_is_by_analogy": true}, {"formula": "As", "share_of_atoms": 0.037}], "energy_above_that_mixture_meV_per_atom": 99}, "structure": {"cell": {"a": 12.134, "b": 12.249, "c": 5.642, "beta": 96.13}, "sites": [["Ag", "4e", 0, 0.0357, 0.25], ["Ag", "8f", 0.1296, 0.3772, 0.0299], ["As", "8f", 0.1538, 0.2047, 0.4854], ["Se", "8f", 0.0861, 0.3854, 0.5249], ["Se", "8f", 0.1547, 0.1289, 0.8802]], "relaxed_in": "r²SCAN", "before_relaxation": {"source": "a calculated one from the Alexandria database", "space_group": "C2/c", "cell": {"a": 12.118, "b": 12.372, "c": 5.644, "beta": 94.42}, "sites": [["Ag", "4e", 0, 0.0325, 0.25], ["Ag", "8f", 0.1303, 0.3772, 0.0271], ["As", "8f", 0.1547, 0.202, 0.4873], ["Se", "8f", 0.0871, 0.386, 0.5208], ["Se", "8f", 0.1518, 0.1336, 0.8962]]}}, "notes_on_the_results": {"notes": ["DFT reaches this structure both by itself and after a learned potential has taken the relaxation's first steps. No distortion of lower symmetry was looked for, except any that an order of spins or orbitals brings, so the crystal may be unstable against one.", "Through its 4 Se, Ag1 shares edges with 2 Ag, and corners with 8 Ag (Ag–Se–Ag 95 to 133°). Through its 6 Se, Ag2 shares edges with 6 Ag, and corners with 6 Ag (Ag–Se–Ag 95 to 159°). That count leaves out As.", "No lower state came from starting with parallel or opposed spins.", "Its electrons could fill whole bands, but these overlap the next by at least 0.93 eV."]}, "run_times": {"relaxation_and_ground_state": ["The learned potential PET-MAD, first guess at the structure, which DFT may not use (18 atoms): 10 s on 4 vCPUs (AMD EPYC).", "r²SCAN single point, 2 runs (18 atoms, 24 k-points, spin-polarised): 24 to 31 s each on 4 vCPUs (AMD EPYC).", "r²SCAN single point, 12 runs: from 10 s (18 atoms, 80 k-points, light settings) to 72 s (36 atoms, 48 k-points, spin-polarised, light settings) on 16 vCPUs (AMD EPYC), summing to 5.3 min.", "r²SCAN relaxation, 2 runs (18 atoms): 16 s (40 k-points, 6 steps) and 37 s (90 k-points, 9 steps) on 16 vCPUs (AMD EPYC).", "r²SCAN single point with band energies (18 atoms, 135 k-points, bands at 185 k-points): 42 s on 16 vCPUs (AMD EPYC).", "Together these used 1.9 vCPU-hours."]}}